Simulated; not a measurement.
{"series": "CH3CCHCCH3*, on the clean faces of conductors", "what_changes": "the face", "about": "These values are gathered from the members' own records, and the series may have further members that aren't given here. A pair of members is compared in the methods that have both. The methods disagree on it if two put it in opposite orders, each by more than any stated margin, and it's otherwise too close to tell if one is within that margin. Signs are counted likewise. A percentage is null where the mean size is within the margin. Agreement between methods doesn't show that they're right.", "quantities": [{"quantity": "the energy of 5 CH4(g) → CH3CCHCCH3* + 6.5 H2(g), in eV", "methods_and_checks": ["Plane-wave PAW DFT. rev-vdW-DF2 made the structures and vibrations, from starts that learned potentials proposed, and r²SCAN+rVV10, optB88-vdW and RPBE are single points on those structures. optB88-vdW is close kin to rev-vdW-DF2, so their agreement shows little, and RPBE has no dispersion, so it binds large fragments too weakly. A star marks what is adsorbed. Each fragment is alone in its cell on a clean face, where a film that grows is crowded and rough. Energies are electronic, with no zero-point energy unless they say so. Against 9 binding energies of H, O and small molecules on Ru, Rh and Ir, derived from measurements, the mean absolute error was 0.33 eV (29% of the mean size) in rev-vdW-DF2, 0.49 (43%) in r²SCAN+rVV10, 0.33 (29%) in optB88-vdW and 0.29 (25%) in RPBE. In rev-vdW-DF2, all of them were too strong. RPBE's error is mostly that of NH₃ and two alkanes, which it binds too weakly or not at all. In rev-vdW-DF2, 7 differences between them of over 0.2 eV (0.61 on average) were 25% off, and 100% had the right sign. So rev-vdW-DF2 missed our pass mark (0.2 eV and 25%, with differences under 50% off and 85% right in sign). Trends between faces are barely tested. No measured case had a halogen, a precursor or a large ligand, or was on Mo or a compound."], "members": [{"member": "Al₃Sc(111)", "rev-vdW-DF2": 3.9, "r²SCAN+rVV10": 4.42, "optB88-vdW": 3.86, "RPBE": 5.67}, {"member": "CoSi(100)", "rev-vdW-DF2": 4.38, "r²SCAN+rVV10": 4.86, "optB88-vdW": 4.44, "RPBE": 6.25}, {"member": "CoSi₂(110)", "rev-vdW-DF2": 3.38, "r²SCAN+rVV10": 3.66, "optB88-vdW": 3.38, "RPBE": 5.07}, {"member": "IrAl(110)", "rev-vdW-DF2": 3.83, "r²SCAN+rVV10": 4.24, "optB88-vdW": 3.85, "RPBE": 5.37}, {"member": "Ni₂Al₃(10-11)", "rev-vdW-DF2": 3.72, "r²SCAN+rVV10": 4.25, "optB88-vdW": 3.59, "RPBE": 5.23}, {"member": "RhAl(110)", "rev-vdW-DF2": 4.71, "r²SCAN+rVV10": 5.22, "optB88-vdW": 4.7, "RPBE": 6.26}, {"member": "RuAl(100)", "rev-vdW-DF2": 4.53, "r²SCAN+rVV10": 5.36, "optB88-vdW": 4.36, "RPBE": 5.89}, {"member": "θ-CuAl₂(001)", "rev-vdW-DF2": 4.26, "r²SCAN+rVV10": 4.89, "optB88-vdW": 4.06, "RPBE": 5.62}, {"member": "θ-CuAl₂(101)", "note": "It moves an atom of the slab by 1.12 Å, so it doesn't simply lie on the face as that was cut.", "rev-vdW-DF2": 4.92, "r²SCAN+rVV10": 5.49, "optB88-vdW": 4.78, "RPBE": 6.39}], "agreement": {"margin": 0.05, "all methods but RPBE": {"on_each_member's_sign": {"agree": 9, "disagree": 0}, "on_each_pair's_order": {"agree": 31, "disagree": 2, "too_close_to_tell": 3}}, "all methods": {"on_each_member's_sign": {"agree": 9, "disagree": 0}, "on_each_pair's_order": {"agree": 29, "disagree": 2, "too_close_to_tell": 5}}, "r²SCAN+rVV10 against rev-vdW-DF2": {"on_each_member's_sign": {"agree": 9, "disagree": 0}, "on_each_pair's_order": {"agree": 33, "disagree": 1, "too_close_to_tell": 2}, "mean_difference": 0.529, "mean_absolute_difference_as_percent_of_the_mean_size": 12.6, "mean_absolute_difference_in_changes_between_members_as_percent_of_their_mean_size": 27.8}, "optB88-vdW against rev-vdW-DF2": {"on_each_member's_sign": {"agree": 9, "disagree": 0}, "on_each_pair's_order": {"agree": 34, "disagree": 1, "too_close_to_tell": 1}, "mean_difference": -0.0678, "mean_absolute_difference_as_percent_of_the_mean_size": 2.0, "mean_absolute_difference_in_changes_between_members_as_percent_of_their_mean_size": 18.3}, "RPBE against rev-vdW-DF2": {"on_each_member's_sign": {"agree": 9, "disagree": 0}, "on_each_pair's_order": {"agree": 33, "disagree": 1, "too_close_to_tell": 2}, "mean_difference": 1.57, "mean_absolute_difference_as_percent_of_the_mean_size": 37.5, "mean_absolute_difference_in_changes_between_members_as_percent_of_their_mean_size": 34.1}}}]}